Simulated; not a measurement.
{"formula": "MgAg2Au2Ga", "space_group": "Pmc2_1", "property": "orbital make-up of the electronic states", "method": {"name": "r²SCAN, with Löwdin's projections of the states", "program": "our DFT code", "known_error": "In our tests on 61 crystals, our DFT code and VASP agreed within 0.05 eV on a centre and 1 point on a share nine times in ten, but another choice of orbitals often changes a share by 10 to 60% of itself, and typically moves a centre by 0.1 eV, or by 0.3 for an early metal's d and 0.7 for a metal's p."}, "notes": ["Our DFT code projects the states on free atoms' orbitals, made orthogonal by Löwdin's method, and our own script averages over energy, so counts and shares are approximate.", "A shell's centre is the mean energy of the middle 80% of its filled states, over all its element's atoms, and its marks are the means around their 10% and 90% points. Its count includes its share of the bonds, so a formally empty shell has one too.", "Energies are from the Fermi level, and states are counted down to −12 eV, or −17 for Ga 4s and Ga 4p. A shell may have gaps between its marks, so its centre is a mean and needn't be a level. Weight in a distant band can pull a mark far out, and the centre too.", "Densities of states are of both spins, and are converged to about 5%, except beside narrow peaks and in dips. Those at the Fermi level are averaged over about 0.1 eV, so beside a steep edge they take in its tail.", "These states are calculated without spin–orbit coupling, which would split Au 5d."], "caution": "Some of these results are doubtful; see the notes after them.", "structure": {"cell": {"a": 4.589, "b": 7.884, "c": 5.831}, "sites": [["Mg", "2a", 0, 0.0041, 0], ["Ag", "2a", 0, 0.3374, 0.2597], ["Ag", "2b", 0.5, 0.4891, 0.0024], ["Au", "2a", 0, 0.3124, 0.7602], ["Au", "2b", 0.5, 0.1393, 0.2538], ["Ga", "2b", 0.5, 0.1856, 0.7231]], "relaxed_in": "r²SCAN", "starting_structure": "a calculated one from the Alexandria database"}, "values": {"filled_shells": {"Ag 4d": {"electrons_per_atom": 9.9, "centre_eV": -4.69, "lower_mark_eV": -6.1, "upper_mark_eV": -3.5}, "Au 5d": {"electrons_per_atom": 9.7, "centre_eV": -5.04, "lower_mark_eV": -6.3, "upper_mark_eV": -3.6}, "Ga 4s": {"electrons_per_atom": 1.5, "centre_eV": -6.84, "lower_mark_eV": -9.4, "upper_mark_eV": -1.3}, "Ga 4p": {"electrons_per_atom": 2.8, "centre_eV": -3.86, "lower_mark_eV": -6.9, "upper_mark_eV": -0.6}}, "states_at_the_fermi_level_per_eV_per_atom": 0.27, "mean_states_per_eV_per_atom_in_ranges_from_the_fermi_level": {"−1.5 to 0 eV": 0.28, "−0.3 to 0 eV": 0.28, "0 to 0.3 eV": 0.27, "0 to 1.5 eV": 0.25}, "shares_at_the_fermi_level_percent": {"Ga 4p": 27, "Au 5d": 9, "Ga 4s": 6, "Ag 4d": 5, "the rest": 53}, "states_at_the_fermi_level_per_eV_per_atom_of_its_element": {"Ag 4d": 0.043, "Au 5d": 0.071, "Ga 4s": 0.095, "Ga 4p": 0.45}}, "ground_state": {"method": "r²SCAN", "program": "our DFT code", "energy_above_hull_meV_per_atom": 55, "magnetic_order": "none"}, "notes_on_the_results": {"notes": ["Within 1.5 eV of the Fermi level the density of states, per eV and atom and averaged over about 0.1 eV, is highest (0.31) at −0.40 eV. Within 1.5 eV of the Fermi level it is lowest (0.24) at +0.60 eV.", "The rest of the states lies in shells that aren't named, such as most elements' outer s, or in no orbital, as between the atoms. At the Fermi level it is so large that the named shells are a poor description. Most metals' empty p shells aren't projected on, so their neighbours' counts and shares take in part of that weight."]}, "run_times": {"this_property": ["Our DFT code, r²SCAN single point with density of states (12 atoms, 240 k-points, 1,386-point k-mesh for the density of states): 58 s on 16 vCPUs (AMD EPYC)."]}}